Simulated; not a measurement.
{"formula": "TlCaUCl6", "space_group": "P-31c", "property": "orbital make-up of the electronic states", "method": {"name": "r²SCAN+U (U = 1 eV on uranium), with Löwdin's projections of the states", "program": "dft", "known_error": "We haven't tested it with a U on an f shell, and without a U another choice of orbitals often changes a share by 10 to 60% of itself, and typically moves a centre by 0.1 eV, or by 0.3 for an early metal's d and 0.7 for a metal's p."}, "notes": ["The DFT code projects the states on free atoms' orbitals, made orthogonal by Löwdin's method, and our own script averages over energy, so counts and shares are approximate.", "A shell's centre is the mean energy of the middle 80% of its filled states, over all its element's atoms, and its marks are the means around their 10% and 90% points. Its count includes its share of the bonds, so a formally empty shell has one too.", "Energies are from the valence-band top, and states are counted down to −12 eV, or −17 for Tl 6s, Tl 6p, U 6d and Cl 3p. A shell may have gaps between its marks, so its centre is a mean and needn't be a level. Weight in a distant band can pull a mark far out, and the centre too.", "The U lowers the filled states of the shell that it acts on and raises the empty ones, so these figures depend on its size.", "In reality the 5f states of U are much changed by spin–orbit coupling and by correlation, which are left out, so their figures are only a rough guide.", "The shares of the highest filled and the lowest empty state are means over any states that are degenerate with them. Those within 0.3 eV can differ, since a flatter band nearby can outweigh that state.", "The rest of the states lies in shells that aren't named, such as most elements' outer s, or in no orbital, as between the atoms. Most metals' empty p shells aren't projected on, so their neighbours' counts and shares take in part of that weight.", "The empty d shell of Ca is projected on for the shares, and not for the counts.", "The d shells of Ca and U are wide enough to take in part of the neighbours' states, so their weight in the filled states can be too high.", "These states are calculated without spin–orbit coupling, which would split Tl 6p.", "The remaining notes are on the crystal's structure and ground state.", "The ground state's moments on uranium are the spins alone, without the orbital moments that spin–orbit coupling brings. The real moments on uranium, and their order, may be quite different, or they may vanish.", "In our tests on UO₂, CeO₂ and CeF₃, the gap in r²SCAN+U was about 1 to 3 eV too narrow (against the measured gaps in Chen and Kaltsoyannis, J. Phys. Chem. C 126, 11426, 2022; Lukens et al., Chemical Science, 2023; and Itoh et al., Journal of Luminescence, 2009).", "With spin–orbit coupling a gap in r²SCAN+U is usually too narrow, so it needn't be nearer the real one than the gap without.", "r²SCAN+U can choose the wrong magnetic order, or give one to a crystal that really has none."], "caution": "The crystal's structure or ground state is in some doubt; see the notes after the results.", "values": {"filled_shells": {"Tl 6s": {"electrons_per_atom": 2.0, "centre_eV": -5.11, "lower_mark_eV": -6.3, "upper_mark_eV": -2.8}, "Tl 6p": {"electrons_per_atom": 0.6, "centre_eV": null, "lower_mark_eV": null, "upper_mark_eV": -3.8}, "U 6d": {"electrons_per_atom": 1.6, "centre_eV": null, "lower_mark_eV": null, "upper_mark_eV": -3.9}, "U 5f": {"electrons_per_atom": 3.2, "centre_eV": -0.07, "lower_mark_eV": -2.1, "upper_mark_eV": 0.0}, "Cl 3p": {"electrons_per_atom": 5.5, "centre_eV": -4.07, "lower_mark_eV": -4.9, "upper_mark_eV": -3.4}}, "shares_within_0.3_eV_of_the_valence_band_top_percent": {"U 5f": 96, "Cl 3p": 3}, "shares_within_0.3_eV_of_the_conduction_band_bottom_percent": {"U 5f": 62, "U 6d": 15, "Tl 6p": 10, "Ca 3d": 6, "Cl 3p": 3, "the rest": 4}, "shares_of_the_highest_filled_state_percent": {"U 5f": 95, "Cl 3p": 4}, "shares_of_the_lowest_empty_state_percent": {"U 6d": 32, "U 5f": 29, "Tl 6p": 22, "Ca 3d": 10, "Cl 3p": 3, "the rest": 4}, "other_spins_edge_below_the_valence_band_top_eV": 2.44, "other_spins_edge_above_the_conduction_band_bottom_eV": 0.33, "top_and_bottom_have_opposite_spins": false}, "structure": {"cell": {"a": 7.253, "c": 13.344}, "sites": [["Tl", "2b", 0, 0, 0], ["Ca", "2c", "1/3", "2/3", 0.25], ["U", "2d", "2/3", "1/3", 0.25], ["Cl", "12i", 0.0037, 0.3716, 0.1353]], "relaxed_in": "r²SCAN+U (U = 1 eV on uranium)", "starting_structure": "a calculated one from the Alexandria database"}, "ground_state": {"method": "r²SCAN+U", "program": "dft", "energy_above_hull_meV_per_atom": 42, "magnetic_order": "ferromagnetic", "kind_of_order_is_decided_in_this_method": false}, "notes_on_the_results": {"notes": ["Part of Tl 6p lies far down, among the s bands, which pull its lower mark down to −16.1 eV, and can pull its centre too, which comes out at −6.49 eV, so neither is given as a value.", "Part of U 6d lies far down, among the s bands, which pull its lower mark down to −16.3 eV, and can pull its centre too, which comes out at −6.60 eV, so neither is given as a value.", "The remaining notes are on the crystal's structure and ground state.", "The magnetic order is undecided, since the lowest states are too close to rank with confidence. The spins lie 7.3 Å or more apart and hardly couple, so they would be paramagnetic at all but the lowest temperatures.", "The gap depends on the order: in r²SCAN+U and on the same k-points, another state, with opposed spins and no net moment, has a gap that is 0.05 eV wider.", "The electrons with a U may settle in several states, and this is the lowest that a search found in this cell."]}, "run_times": {"this_property": ["r²SCAN+U single point with density of states, 2 runs (18 atoms, 48 k-points, 405-point k-mesh for the density of states, spin-polarised): 71 s to 1.7 min each on 16 vCPUs (Intel Xeon).", "Of these, the runs added for the analysis of the shells (methods run: r²SCAN+U) used 19 vCPU-minutes.", "Of these, the runs added for the analysis of the band edges (methods run: r²SCAN+U) used 27 vCPU-minutes.", "A calculation may also rest on runs that weren't added for it."]}}